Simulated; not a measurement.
{"formula": "SrLaMnSnO6", "space_group": "P1", "property": "surface energy and band edges", "of": {"face": "(0 0 1)", "terminations": ["2 O, with MnSn at 0.31 Å and 2 O at 0.62 Å beneath it as cut", "SrLaO2, with 2 O at 1.63 Å beneath it as cut"]}, "method": {"name": "r²SCAN+U (U = 1.7 eV on Mn) on a slab", "program": "dft"}, "notes": ["The cut breaks 9.1 La–O (2.42 to 2.75 Å), 9.1 Sr–O (2.54 to 2.82 Å), 3.0 Mn–O (1.93 Å) and 3.0 Sn–O (2.08 Å) bonds per nm², besides 3.0 Sr–O (3.24 Å) contacts, for the two new faces together.", "The slab's two sides differ, so its energy and stress are their means, and any pair of numbers is in the order of the terminations.", "With a U, the d or f electrons at a face may have several states, and no other was sought.", "The slab is bare and stoichiometric. A learned potential (PET-OMat) chose its cut.", "The values leave out spin–orbit coupling.", "The remaining notes are on the crystal's structure and ground state.", "In our tests on oxides, the gap in r²SCAN with a U missed measured ones by 0.5 eV on average, and was about as often too wide as too narrow.", "r²SCAN+U can choose the wrong magnetic order, or give one to a crystal that really has none.", "With a U, an order of the d orbitals can distort a crystal far more than it really does."], "caution": "Some of these results are doubtful; see the notes after them.", "values": {"mean_surface_energy_J_per_m2": null, "ionisation_energy_eV": null, "electron_affinity_eV": null}, "structure": {"cell": {"a": 5.713, "b": 5.761, "c": 7.825, "alpha": 89.38, "beta": 89.6, "gamma": 86.27}, "sites": [["Sr", "1a", 0, 0, 0], ["Sr", "1a", 0.4937, 0.5571, 0.5018], ["La", "1a", 0.007, 0.0736, 0.5006], ["La", "1a", 0.5118, 0.4932, 0.0029], ["Mn", "1a", 0.0031, 0.5335, 0.2507], ["Mn", "1a", 0.5003, 0.0294, 0.752], ["Sn", "1a", 0.5024, 0.0269, 0.2519], ["Sn", "1a", 0.9996, 0.536, 0.7509], ["O", "1a", 0.0853, 0.547, 0.0091], ["O", "1a", 0.1976, 0.8096, 0.7095], ["O", "1a", 0.2226, 0.8342, 0.2926], ["O", "1a", 0.2753, 0.3218, 0.289], ["O", "1a", 0.284, 0.2998, 0.7089], ["O", "1a", 0.4324, 0.0579, 0.9928], ["O", "1a", 0.5854, 0.0141, 0.5105], ["O", "1a", 0.7011, 0.7521, 0.7968], ["O", "1a", 0.7178, 0.7298, 0.2085], ["O", "1a", 0.7686, 0.2383, 0.2153], ["O", "1a", 0.7869, 0.2708, 0.7899], ["O", "1a", 0.9311, 0.5114, 0.4916]], "relaxed_in": "r²SCAN+U (U = 1.7 eV on Mn)", "starting_structure": "a calculated one from the Alexandria database", "slab": {"atoms": 120, "thickness_A": 23.5, "surface_cell": {"a": 7.85, "b": 8.37, "gamma": 89.5}}}, "ground_state": {"method": "r²SCAN+U", "program": "dft", "energy_above_hull_meV_per_atom": 33, "magnetic_order": "ferromagnetic"}, "notes_on_the_results": {"notes": ["As cut, the slab seems to have an electric field inside, from a polar cut or from charge that passes between its sides, and it wasn't relaxed. Another termination of this face needn't have one. Such a field tilts a slab's levels, and makes its energy depend on its thickness. So its figures are unreliable, and none is given as a value.", "The remaining notes are on the crystal's structure and ground state.", "The crystal's relaxation began in space group Pc with 20 atoms in the primitive cell, and didn't keep that symmetry.", "The gap depends on the magnetic order: on the k-points of the final runs in r²SCAN+U, an order with opposed spins at +3.6 meV per Mn has a gap about 0.6 eV wider than the given order's."], "on_the_method": {"known_error": "None applies, since it gives no value."}}, "run_times": {"this_property": ["The learned potential PET-OMat, first guess at the structure, which DFT may not use (40 atoms): 12 s on 4 vCPUs (AMD EPYC).", "The learned potential PET-OMat, screening and relaxations of candidate slabs, 8 runs: from 9 s (at most 96 atoms) to 7.8 min (at most 200 atoms, 7 faces) on 16 vCPUs (AMD EPYC), summing to 24 min.", "r²SCAN+U single point, 19 runs (spin-polarised): from 63 s (40 atoms, 72 k-points) to 25 min (200 atoms, 9 k-points, cell with vacuum) on 16 vCPUs (AMD EPYC), summing to 2.1 h.", "r²SCAN+U single point, 5 runs (spin-polarised, cell with vacuum): from 12 min (120 atoms, 35 k-points) to 36 min (200 atoms, 25 k-points) on 32 vCPUs (AMD EPYC), summing to 95 min.", "r²SCAN+U relaxation in a fixed cell, 3 runs (spin-polarised): from 3.1 min (80 atoms, 6 k-points, cell with vacuum, 7 steps) to 7.2 min (120 atoms, 6 k-points, cell with vacuum, 7 steps) on 16 vCPUs (AMD EPYC), summing to 14 min.", "r²SCAN+U single point with band energies, 3 runs (spin-polarised): from 15 s (20 atoms, 36 k-points, bands at 1 k-point) to 9.2 min (120 atoms, 12 k-points, bands at 17 k-points, cell with vacuum) on 16 vCPUs (AMD EPYC), summing to 9.9 min.", "HSE06 single point with band energies (20 atoms, 36 k-points, bands at 1 k-point, spin-polarised): 58 s on 16 vCPUs (AMD EPYC).", "Together these used 97 vCPU-hours.", "These runs were for 8 cuts of its faces together."]}}